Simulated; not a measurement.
{"formula": "Ca3Au3Al8", "space_group": "C2/m", "property": "Bader charges", "method": {"name": "r²SCAN, with Bader's analysis of the density", "program": "our DFT code", "known_error": "In our tests on over 100 crystals, our DFT code's and VASP's mean charges of an element differed by 0.01 e in the median, and by about 0.3 e at most, in perchlorates, where our DFT code's match a calculation with all the electrons."}, "notes": ["Sites are numbered by element in the order of the structure's list, and are given only where an element's atoms differ by 0.05 e or more.", "A Bader charge is not an oxidation state: in a salt it's usually smaller, and in an alloy it also counts how the atoms share the space.", "Our own script averages the atoms' charges, and gives any maximum of the density on a bond between two like atoms of a non-metal or metalloid to those atoms.", "Electrons between the atoms, as in an electride, count as an atom's unless the density has a maximum there.", "The values leave out spin–orbit coupling."], "structure": {"cell": {"a": 15.953, "b": 4.423, "c": 9.558, "beta": 126.26}, "sites": [["Ca", "2a", 0, 0, 0], ["Ca", "4i", 0.2891, 0, 0.2899], ["Au", "2c", 0, 0, 0.5], ["Au", "4i", 0.3503, 0, 0.9927], ["Al", "4i", 0.1396, 0, 0.4253], ["Al", "4i", 0.1472, 0, 0.8656], ["Al", "4i", 0.3433, 0, 0.7119], ["Al", "4i", 0.5005, 0, 0.677]], "relaxed_in": "r²SCAN", "starting_structure": "a calculated one from the Alexandria database"}, "values": {"mean_charges_e": {"Ca": 1.34, "Au": -2.87, "Al": 0.57}, "charges_of_unlike_sites_e": {"Ca1": 1.39, "Ca2": 1.32, "Au1": -2.77, "Au2": -2.92, "Al1": -0.07, "Al2": 1.33, "Al3": 0.09, "Al4": 0.96}, "mean_basin_volumes_Å3": {"Ca": 13.5, "Au": 35.4, "Al": 15.7}}, "ground_state": {"method": "r²SCAN", "program": "our DFT code", "energy_above_hull_meV_per_atom": 49, "magnetic_order": "none"}, "run_times": {"this_property": ["Our DFT code, r²SCAN single point with Bader charges (14 atoms, 360 k-points): 25 s on 16 vCPUs (AMD EPYC)."]}}